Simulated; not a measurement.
{"material": "amorphous Ge₅₀Si₅₀ oxide", "family": "silicate glasses and oxynitrides", "design": {"base": "Si", "second": "Ge", "second_percent": 50, "third": null, "third_percent": 0, "fourth": null, "fourth_percent": 0, "nitrogen": 0}, "nominal_atomic_percent": {"Ge": 16.67, "O": 66.67, "Si": 16.67}, "method": "The learned potential PET-MAD-S 1.6 cooled 6 melts of about 102 atoms (starting temperature 3800 to 4300 K) at 84 to 94 K/ps, with its pressure corrected to DFT's, to 45% of their starting temperature, and then to 300 K in a few ps. r²SCAN+rVV10 then relaxed each glass's atoms and volume at 0 K. Springs kept the hot anions from pairing. So fast a quench leaves more disorder than a real glass has, and the composition may really crystallise or unmix. VASP then calculated the cells in r²SCAN+rVV10 at one k-point, without spin. A cell counts as relaxed if no force is over 0.15 eV/Å. A learned potential proposes how the ions follow a strain or a field, and directions in which it slides are pinned. That can leave one cell's modulus a fifth too high. The moduli are Voigt's averages, an upper bound. Neighbours are counted within 1.32 times the cation's usual distance to its three nearest anions, and their means are over the cations. The mean bond length averages each kind of bond's median. The formation energy is from the elements' crystals and molecules, whose runs had their own cutoff and k-meshes, with no correction. The electrons' responses are plain r²SCAN's. The spectrum is of independent electrons on a finer mesh, with the empty bands raised by HSE06's shift. Tauc's line is fitted where α is 30,000 to 200,000 per cm, and no gap is given where it ends well below the cells' lowest transitions. The index is at 633 nm, from ε∞ in a finite field, with that spectrum's dispersion.", "check_against_measurements": {"summary": "Against measurements on dense films and bulk glasses of oxides and oxynitrides, this method's mean error, and its root-mean-square error in a change, were: density 1% low and 5% (45 cases); Young's modulus 18% low and 21% (29 cases); index 1% high and 3% (34 cases); dielectric constant κ 3% low and 37% (76 cases); Tauc gap 13% low and 23% (31 cases, and 1 with no value). Over amorphous materials of all sorts, they were 1% high and 2% for 50 bond lengths, and 1% high and 13% for 53 coordination numbers. No formation energy or thermal conductivity was compared.", "properties": {"density": {"bar": "met", "least_change_taken_as_resolved": "12%"}, "Young's modulus": {"bar": "missed, with an error in a change of 21% (23% among films), against a bar of 11% and 64% for predicting no change", "least_change_taken_as_resolved": "26%"}, "refractive index": {"bar": "missed, with an error in a change of 4.1% among films, against a bar of 3.5% and 19% for predicting no change", "least_change_taken_as_resolved": "7%"}, "dielectric constant κ": {"bar": "missed, with an error in a change of 37% (45% among films), against a bar of 15% and 90% for predicting no change", "least_change_taken_as_resolved": "57%"}, "Tauc gap": {"bar": "missed, with an error in a change of 23%, against a bar of 9% and 39% for predicting no change", "least_change_taken_as_resolved": "26%"}, "mean bond length": {"bar": "missed, with an error in a change of 2.7% among films, against a bar of 2% and 22% for predicting no change", "least_change_taken_as_resolved": "4%"}, "mean coordination number": {"bar": "missed, with an error in a change of 13% (15% among films), against a bar of 10% and 69% for predicting no change", "least_change_taken_as_resolved": "17%"}}}, "density_g_per_cm3": {"mean": 2.931, "standard_error": 0.024, "cells": 6}, "youngs_modulus_gpa": {"mean": 55.79, "standard_error": 1.455, "cells": 6}, "refractive_index": {"mean": 1.536, "standard_error": 0.004, "cells": 4}, "static_dielectric_constant": {"mean": 4.595, "standard_error": 0.05, "cells": 4}, "tauc_gap_ev": {"mean": 5.573, "standard_error": 0.05, "cells": 4}, "mean_coordination": {"mean": 4.02, "standard_error": 0.01, "cells": 6}, "mean_bond_length_angstrom": {"mean": 1.685, "standard_error": 0.002, "cells": 6}, "formation_energy_ev_per_atom": {"mean": -2.341, "standard_error": 0.009, "cells": 6}, "reuss_lower_bound_on_youngs_modulus_gpa": 48.898, "neighbours": {"Ge": {"O": {"number": 4.039, "median_distance_angstrom": 1.748}}, "O": {"Ge": {"number": 1.01, "median_distance_angstrom": 1.748}, "Si": {"number": 1.0, "median_distance_angstrom": 1.622}}, "Si": {"O": {"number": 4.0, "median_distance_angstrom": 1.622}}}, "spectrum": {"note": "Near and below the gap it includes the defect states that so fast a quench leaves.", "photon_energy_ev": [4.6, 5.1, 5.6, 6.1, 6.6, 7.1, 7.6, 8.1, 8.6], "epsilon_2": [0.0, 0.0, 0.005, 0.066, 0.25, 0.538, 0.802, 0.892, 0.925]}, "notes_on_the_results": {"remarks": ["HSE06's highest filled and lowest empty levels at Γ, which may be a defect's, lie 5.75, 5.61, 5.83, 5.48 eV apart in the cells. It puts the six levels on each side of the gap 1.36 eV further apart, on average, than r²SCAN does.", "Tauc's line is fitted to the cells' mean r²SCAN spectrum of independent electrons, raised by that much, where α is 30,000 to 200,000 cm⁻¹. α first reaches 10,000 cm⁻¹ at 6.05 eV and 100,000 cm⁻¹ at 7.05 eV.", "The cells' own indices are 1.538, 1.525, 1.545, 1.534, and those cells' mean density is 2.922 g/cm³."]}, "run_times": ["melt and quench on the learned potential PET-MAD-S 1.6 (with VASP's single points, to correct its pressure), 6 runs (102 atoms): 4,140 to 12,343 s each on 4 vCPUs (AMD EPYC, Intel Xeon).", "r²SCAN+rVV10 relaxation in VASP, 6 runs (102 atoms): 660 to 1,253 s each on 16 vCPUs (AMD EPYC, Intel Xeon).", "r²SCAN response to a field in VASP, 4 runs (102 atoms): 1,371 to 3,513 s each on 16 vCPUs (AMD EPYC, Intel Xeon).", "r²SCAN+rVV10 force constants in VASP, 4 runs (102 atoms): 1,159 to 1,929 s each on 16 vCPUs (AMD EPYC).", "r²SCAN+rVV10 elastic constants in VASP, 6 runs (102 atoms): 1,982 to 3,328 s each on 16 vCPUs (AMD EPYC, Intel Xeon).", "HSE06 levels in VASP, 4 runs (102 atoms): 207 to 339 s each on 16 vCPUs (AMD EPYC).", "r²SCAN optical spectrum in VASP, 4 runs (102 atoms): 770 to 1,156 s each on 16 vCPUs (AMD EPYC, Intel Xeon).", "r²SCAN response to a field in VASP (again, by damped steps, as the Born charges had missed their sum rule), 2 runs (102 atoms): 1,600 to 3,759 s each on 16 vCPUs (AMD EPYC, Intel Xeon)."]}